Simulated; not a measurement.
{"formula": "CaAgAs", "space_group": "Pnma", "property": "lattice thermal conductivity", "of": {"temperature_K": 600}, "method": {"name": "the phonons' Boltzmann equation with three-phonon, four-phonon and isotope scattering, and wave-like tunnelling between branches, on forces from r²SCAN", "program": "The DFT code, phono3py 4.13 and FourPhonon 1.3, with our own scripts for the force constants", "known_error": "In our tests near 300 K, some in PBEsol, crystals that were too anharmonic for this method or had imaginary modes came out at 0.3 to 4 times the measured value."}, "notes": ["The crystal is taken as perfectly ordered, and any mixing of its elements on one kind of site, as in a solid solution, would usually lower the conductivity, and greatly if their masses differ widely.", "Wavevectors q are in the reciprocal axes of the conventional cell."], "caution": "Some of these results are doubtful; see the notes after them.", "structure": {"cell": {"a": 7.294, "b": 4.285, "c": 8.241}, "sites": [["Ca", "4c", 0.0339, 0.25, 0.1838], ["Ag", "4c", 0.1341, 0.25, 0.558], ["As", "4c", 0.2496, 0.25, 0.8752]], "relaxed_in": "r²SCAN", "starting_structure": "a calculated one from the Open Quantum Materials Database"}, "values": {"conductivity_W_per_m_K": null}, "ground_state": {"method": "r²SCAN", "program": "dft", "energy_above_hull_meV_per_atom": 14, "magnetic_order": "none"}, "notes_on_the_results": {"notes": ["The conductivity isn't settled, since at 600 K the calculated widths of its phonons are on average 8.9% of their frequencies, and we trust this perturbation theory only up to 8%. Without four-phonon scattering, whose calculated rates are unsure once they are so high, the mean width would be 5.9%. The fitted force constants give no imaginary phonon.", "The solution itself came to 0.71 W/(m K), as a mean over directions. That and the figures below may be far off, and count as no values. In our tests, crystals that were too anharmonic mostly came out at 0.4 to 0.9 times their measured conductivities, but CuI at 4 times. The force constants were fitted to the forces in 118 randomly displaced supercells, without the long-range forces of Born charges, for which the crystal's gap in r²SCAN is too narrow.", "By direction, the solution came to 0.71 W/(m K) along a, 0.78 along b and 0.62 along c.", "The heat capacity is 1.91 MJ/(m³ K). In displacements as large as classical thermal motion's, the cubic forces are 30% of the harmonic ones. The strongest bonds set that figure, which says little of a loosely held atom. Over all the modes, most of which carry little heat, the phonons' widths are on average 8.9% of their frequencies, and would be 5.9% without four-phonon scattering. Four-phonon collisions make 20% of the scattering of those that carry the heat.", "Half of the heat is carried by phonons below 37 cm⁻¹, and nine tenths below 154, in a spectrum that reaches 233. Half is carried by free paths of over 12 nm, in modes that hold 0.41% of the heat capacity. Half is carried by phonons that are faster than 2.2 km/s, and half by those that live longer than 5.0 ps. These medians follow whichever modes still carry the heat, so more scattering can raise them.", "By frequency, 58% of the heat is carried below 40 cm⁻¹, and from there, in steps of 20 cm⁻¹, the shares are 18, 3, 2, 3, 3, 4, 2 and 3%, with 4% above 200. By branch, counted from the lowest at each wavevector, the first 6 carry 22, 25, 29, 1, 1 and 0%, and the other 30 together 22%.", "These are the 8 modes with the largest shares of the heat on this mesh of 637 wavevectors, each with its number of equivalent wavevectors, its frequency, speed and lifetime, and their joint share: branch 3 at q = (0, 1/13, 0), ×2, 27 cm⁻¹, 4.2 km/s, 18 ps, 5.8%; branch 3 at q = (1/7, 0, 0), ×2, 28 cm⁻¹, 4.0 km/s, 13 ps, 4.0%; branch 3 at q = (0, 1/13, 1/7), ×4, 38 cm⁻¹, 4.2 km/s, 7.3 ps, 3.8%; branch 3 at q = (1/7, 1/13, 1/7), ×8, 44 cm⁻¹, 3.6 km/s, 5.0 ps, 3.5%; branch 3 at q = (0, 0, 1/7), ×2, 25 cm⁻¹, 4.3 km/s, 10 ps, 3.1%; branch 2 at q = (1/7, 1/13, 0), ×4, 22 cm⁻¹, 2.3 km/s, 18 ps, 3.0%; branch 3 at q = (1/7, 0, 1/7), ×4, 36 cm⁻¹, 3.7 km/s, 6.8 ps, 2.9%; branch 3 at q = (1/7, 1/13, 0), ×4, 38 cm⁻¹, 3.7 km/s, 6.0 ps, 2.5%. The modes nearest Γ also stand for the longer waves that the mesh misses, so their shares, and those of the lowest frequencies, depend on the mesh. The four-phonon rates are sampled at random, so the lifetime and share of a mode that is scattered mostly that way can be far off.", "It would be 21% higher without four-phonon scattering, the same with one isotope of each element, and the same by relaxation times. Tunnelling between modes gives 26% of it, or 0.18 W/(m K), which is left out of the shares of the heat above. Our own correction for the longest sound waves, which phono3py's mesh samples poorly, gives 13% of the conductivity. In grains of 100 nm, whose walls scatter every phonon, it is 0.62 W/(m K), or 87% as much. That includes 0.18 W/(m K) of tunnelling, which was calculated again with the walls' scattering added to the modes' widths. Of the heat in those grains, tunnelling aside, half is carried below 38 cm⁻¹ and nine tenths below 168, and the lowest three branches carry 70%. With tunnelling, the conductivity within such a grain is 0.63 W/(m K) along a, 0.68 along b and 0.55 along c. Tunnelling isn't calculated again for the mean values without four-phonon scattering and with one isotope of each element, but is held at 0.18 W/(m K).", "By the fitted force constants, the lowest optical mode at Γ is 60 cm⁻¹, moving the atoms mostly along b, with 91% of its kinetic energy on Ag; and the lowest mode of the waves that double the cell, at q = (0, 0, 1/2), is 41 cm⁻¹, moving the atoms mostly along a, with 69% of its kinetic energy on Ag, 20% on As and 12% on Ca. A mode can be low because its atoms are heavy, so these shares needn't show which atom is held most loosely.", "At 600 K its phonons are strongly damped. Heat then also shifts their frequencies, which is left out, and can change the value by a third or more.", "A separate calculation of its harmonic spectrum, by frozen waves, found no imaginary mode at its own wavevectors.", "The remaining notes are on the crystal's structure and ground state.", "The crystal lies 14 meV per atom above another structure of this formula, a measured one (COD 7209305) in space group P-62m.", "In r²SCAN, a gap as narrow as this crystal's is often half the real one, or less."]}, "run_times": {"this_property": ["Drawing of randomly displaced supercells: 2 s on 4 vCPUs (AMD EPYC).", "r²SCAN single point, 122 runs: from 19 s (36 atoms, 3×3×3 k-mesh) to 2.7 min (60 atoms, 3×3×3 k-mesh) on 16 vCPUs, summing to 2.3 h.", "phono3py and FourPhonon, phonon Boltzmann transport with three-phonon scattering and randomly sampled four-phonon processes, after a fit of force constants to given forces (12 atoms, 637 three-phonon q-points): 2.8 min on 16 vCPUs (AMD EPYC).", "Together these used 37 vCPU-hours."]}}